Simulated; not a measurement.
{"formula": "SI2O6", "space_group": "C2/c", "property": "point defect", "of": {"defect": "N on O's site", "site": ["O", "8f", 0.2159, 0.4902, 0.1417]}, "method": {"name": "DD-RSH-CAM supercell at one k-point, with the atoms held where r²SCAN+rVV10 left them after a search in PBEsol, and corrected for its size", "program": "VASP 6.6.1, with our DFT code for the band gap and the permittivities, our DFT code for the search for higher spins, and pydefect 0.10.1 for the correction", "known_error": "Four deep acceptors' levels were 0.4 to 1.2 eV deeper than measured."}, "notes": ["Only the nearest neighbours are listed, so longer bonds may be left out.", "The remaining notes are on the crystal's structure and ground state.", "The gap in r²SCAN+rVV10 is typically 20 to 30% too narrow, by our tests."], "caution": "Some of these results are doubtful; see the notes after them.", "values": {"host_band_gap_eV": 3.95, "stable_charges": [1, 0, -1], "transition_levels": [{"charges": "+1/0", "above_valence_band_eV": null, "below_conduction_band_eV": null}, {"charges": "0/-1", "above_valence_band_eV": 2.05, "below_conduction_band_eV": 1.9}]}, "structure": {"cell": {"a": 15.198, "b": 4.681, "c": 9.826, "beta": 125.14}, "sites": [["S", "4e", 0, 0.1852, 0.25], ["I", "8f", 0.1635, 0.2898, 0.7531], ["O", "8f", 0.0215, 0.3615, 0.1471], ["O", "8f", 0.0947, 0.0025, 0.3686], ["O", "8f", 0.2159, 0.4902, 0.1417]], "relaxed_in": "r²SCAN+rVV10", "starting_structure": "a calculated one from the Materials Project"}, "ground_state": {"method": "r²SCAN+rVV10", "program": "our DFT code", "energy_above_hull_meV_per_atom": 0, "magnetic_order": "none"}, "notes_on_the_results": {"notes": ["Charges from +1 to −1 were calculated, in a supercell of 54 atoms whose images lie 9.8 Å apart. There, at one mean-value k-point, away from Γ, VASP relaxed eleven defect structures with PBEsol, and then, with r²SCAN+rVV10, the best at each charge that the defect held. A relaxation stops, often at its first step in the second functional, once it is predicted to gain under 4 meV more in the first or 8 meV in the second, and that gain is counted. One that runs out of steps may have up to 50 meV left. The size correction (after Kumagai and Oba) uses a static permittivity of 4 to 47 by axis. Of three sites it is on the one that is lowest at a charge of −1, by 0.53 and 0.61 eV in PBEsol. Its other charges were started only there, and on another site its levels may differ.", "VASP then ran DD-RSH-CAM on three of the defect's structures and on the perfect cell, with the atoms held. Those are the states that were stable in r²SCAN or might become so, and the hybrid hasn't tested any other charge. The valence-band top is the perfect cell's highest level, moved by r²SCAN's step from its k-point to the true top, and the gap of 3.9 eV is DD-RSH-CAM's by our DFT code. These values leave out spin–orbit coupling, which narrows the ground state's gap by 0.10 eV. DD-RSH-CAM's share of exact exchange falls from 100% at short range to 21% at long range, which is the inverse of the crystal's electronic permittivity, and is half way between at 0.4 Å.", "As the Fermi level rises through the gap, the defect's charge goes from +1 to 0, then −1. (0/−1) lies 2.05 eV above the valence-band top and 1.90 eV below the conduction-band bottom.", "At a charge of −1, it has 2 I at 1.94 to 1.99 Å, where O had 2 I at 1.98 Å. At a charge of 0, with one unpaired electron and 70% of the atoms' spin on one N, it has 2 I at 1.95 Å, where O had 2 I at 1.98 Å, and lies 0.4 Å off the site. At a charge of +1, it has 2 I at 1.91 Å, where O had 2 I at 1.98 Å, and lies 0.5 Å off the site.", "Where a closed shell's last filled and first empty orbitals lay close in energy and were at least partly localised, our DFT code relaxed it in r²SCAN+rVV10 both without spin and as a triplet. For the charge of +1, where they lay 0.50 eV apart, the triplet puts a hole into the valence band, and so isn't counted as a state of the defect; its total energy is 0.26 eV higher than the closed shell's. Our DFT code then ran DD-RSH-CAM on both spins, each held at its own structure in r²SCAN+rVV10. In DD-RSH-CAM the triplet at +1 puts a carrier into a band. At the closed shell's structure instead, the triplet lies 0.60 eV higher than the closed shell. No state with opposed spins and no net moment was sought.", "At a charge of −1, DD-RSH-CAM leaves a force of 0.9 eV/Å, net of any in the perfect cell, on an atom, so that state might gain up to some tenths of an eV by relaxing.", "In the study in r²SCAN, the last hole at a charge of +1 is bound hardly more deeply, if at all, than one that traps itself in the perfect crystal, which gains 0.56 eV with its self-interaction avoided. So it may belong or pass to the host, and that charge may not be stable. In our tests on nine oxides of Zn, Cd or main-group metals, DD-RSH-CAM's gap was always wider than the measured one, by 0.7 eV on average. So this gap may be too wide, and levels may lie nearer one edge or both than is given.", "With two or more holes, this defect may have a lower structure than the search found, since the atoms around it can then bond or move in more ways than were tried. So the values that this is likeliest to change aren't given, and the others are for the structures that were found."]}, "run_times": {"this_property": ["Our DFT code, r²SCAN DFPT permittivity and Born charges with their ground state (18 atoms, 60 k-points, further k-points of its own for the field's response): 42 s on 16 vCPUs (AMD EPYC).", "Our DFT code, RPA@r²SCAN dielectric matrix at one q-point with its ground state (18 atoms, 3 k-points, 1,192 empty bands, 150 eV screening cutoff): 25 s on 16 vCPUs (AMD EPYC).", "Our DFT code, DD-RSH-CAM single point (18 atoms, 45 k-points): 2.4 min on 16 vCPUs (AMD EPYC).", "Our DFT code, DD-RSH-CAM's screened stand-in single point with band energies (18 atoms, 45 k-points, bands at 5 k-points): 2.6 min on 16 vCPUs (AMD EPYC).", "Our DFT code, r²SCAN single point (18 atoms, 40 k-points): 10 s on 4 vCPUs (AMD EPYC).", "Our DFT code, r²SCAN single point (18 atoms, 135 k-points): 12 s on 16 vCPUs (AMD EPYC).", "Our DFT code, r²SCAN single point with band energies (18 atoms, 40 k-points, bands at 86 k-points): 11 s on 16 vCPUs (AMD EPYC).", "Our DFT code, r²SCAN single point with band energies, 2 runs (18 atoms, 40 k-points): 13 s (bands at 18 k-points) and 17 s (bands at 26 k-points) on 4 vCPUs (AMD EPYC).", "Our DFT code, HSE06 single point with band energies (18 atoms, 45 k-points, bands at 5 k-points): 2.6 min on 16 vCPUs (AMD EPYC).", "Our DFT code, r²SCAN single point with band energies (18 atoms, 81 k-points, bands at 4 k-points): 16 s on 4 vCPUs (AMD EPYC).", "Our DFT code, r²SCAN DFPT Γ-point phonons, permittivity and Born charges with their ground state (18 atoms, 60 k-points, further k-points of its own for the field's response): 72 s on 16 vCPUs (AMD EPYC).", "Our DFT code, r²SCAN DFPT Γ-point phonons with their ground state (18 atoms, 225 k-points): 93 s on 16 vCPUs (AMD EPYC).", "pydefect, finite-size charge corrections, 15 runs: 2 to 4 s each on 4 vCPUs, summing to 41 s.", "Our DFT code, r²SCAN+rVV10 relaxation of a supercell's atoms, to compare its spins, 2 runs (54 atoms, 1 k-point): 2.9 min (4 steps) and 2.9 min (spin-polarised, 8 steps) on 4 vCPUs (Intel Xeon).", "Our DFT code, DD-RSH-CAM single point of a supercell, to compare its spins, 3 runs (54 atoms, 1 k-point): from 2.1 min to 13 min (spin-polarised) on 4 vCPUs (Intel Xeon), summing to 26 min.", "Its runs, timed or not, include those on the perfect crystal, and the semilocal search for the defect's structures."]}}